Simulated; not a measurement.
{"formula": "Mg2NiO4", "space_group": "Imma", "property": "refractive index and optical absorption", "method": {"name": "r²SCAN+U by independent particles, moved to HSE06's gap, without excitons, local fields, phonons or spin–orbit coupling", "program": "dft", "known_error": "In our test on pyrite, in which so large a shift was set by d levels, this method put the edge of absorption over 1 eV too high."}, "notes": ["The onsets share the error of HSE06's gap. In our tests on eight compounds of Cr, Fe, Co or Ni without moments, HSE06's gap was always wider than the measured one, by 0.5 to 2.3 eV, about as much as it lay above plain r²SCAN's.", "Coordinates of k are in the reciprocal axes of the conventional cell.", "The remaining notes are on the crystal's structure and ground state.", "In a compound of low-spin Fe, Co or Ni without moments, the gap in r²SCAN+U can be too wide as well as too narrow."], "caution": "Some of these results are doubtful; see the notes after them.", "values": {"refractive_index_at_long_wavelengths": 2.27, "electronic_permittivity": 5.17, "refractive_index_at_589_nm": 2.49, "refractive_index_at_589_nm_by_polarisation": {"along a": 2.62, "along b": 2.31, "along c": 2.51}, "birefringence_at_long_wavelengths": 0.235, "birefringence_at_589_nm": 0.312, "abbe_number": null, "onset_of_direct_absorption_at_1_per_μm_eV": 2.56, "onset_above_band_gap_eV": 0.48, "onset_of_direct_absorption_at_10_per_μm_eV": 2.77, "direct_absorption_at_589_nm_per_μm": 0, "efficiency_of_an_ideal_solar_cell_0.5_μm_thick_by_direct_absorption_percent": 9.3}, "structure": {"cell": {"a": 5.778, "b": 5.807, "c": 8.365}, "sites": [["Mg", "4a", 0, 0, 0], ["Mg", "4e", 0, 0.25, 0.6068], ["Ni", "4c", 0.25, 0.25, 0.25], ["O", "8h", 0, 0.0339, 0.2494], ["O", "8i", 0.2348, 0.25, 0.0271]], "relaxed_in": "r²SCAN+U (U = 2.4 eV on Ni)", "starting_structure": "a guess, made by putting other elements into another crystal's structure, and relaxing or resizing it with learned potentials"}, "ground_state": {"method": "r²SCAN+U", "program": "dft", "energy_above_hull_meV_per_atom": 87, "magnetic_order": "none"}, "notes_on_the_results": {"notes": ["The shift to HSE06's gap, of 1.25 eV, is probably set by d or f levels. It would then be false for the other transitions, and this spectrum far from the real one.", "Every transition is moved up by 1.25 eV, which makes the least direct gap 2.26 eV, as in HSE06. The band gap in HSE06 is 2.08 eV, and without phonons nothing is absorbed between the two.", "The transition across r²SCAN+U's least direct gap, at the zone-boundary point k = (0, 0, 1), is forbidden or nearly so: its Kane energy 2|p|²/m is under 0.01 eV. The first transition at that point whose mean Kane energy is 1 eV or more lies 1.64 eV higher.", "The polarisations' onsets lie close together: their spread, from where one reaches 1 per μm to where all do, is 0.06 eV.", "Up to 9 eV, the mean ε₂, smoothed, has peaks of 7.5 at 4.3 eV and 8.5 at 5.3 eV.", "The mean index rises by 0.2923 from 656 to 486 nm, for an Abbe number of 5.1, which doesn't count, since the crystal absorbs at or near those wavelengths.", "Sunlight (AM1.5G) offers 12.9 mA/cm² above the band gap of 2.08 eV, of which a film 500 nm thick on a mirror, with no reflection at its front, absorbs 5.7. With only the radiative loss of a perfect absorber with that gap, a film's efficiency would be 9.3%. That is as uncertain as the absorption near the edge.", "The shift exceeds the gap that it corrects, so the strength of the absorption near the edge is uncertain.", "If this gap lies between the filled and the empty d levels of Ni, HSE06 may overstate it, since in pyrite it sets such levels over 1 eV farther apart than GW does (Zhang and Jiang, 2021, Front. Chem. 9, 747972). The onsets would then be too high, and the index too low."]}, "run_times": {"this_property": ["HSE06 single point with band energies (14 atoms, 5×5×5 k-mesh, bands at 5 k-points): 57 s on 16 vCPUs (AMD EPYC).", "r²SCAN+U single point with independent-particle optics, 2 runs (14 atoms, 300 k-points): 28 s (1 k-point for the optics, 28 empty bands) and 6.8 min (45 empty bands) on 4 vCPUs (Intel Xeon).", "Together these used 44 vCPU-minutes."]}}